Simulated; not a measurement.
{"material": "amorphous Si₅₉P₂₄Sr₁₇ oxide", "family": "silicate glasses and oxynitrides", "design": {"base": "Si", "second": "P", "second_percent": 24, "third": "Sr", "third_percent": 17, "fourth": null, "fourth_percent": 0, "nitrogen": 0}, "nominal_atomic_percent": {"O": 66.1, "P": 8.14, "Si": 20.0, "Sr": 5.76}, "method": "The learned potential PET-MAD-S 1.6 cooled 6 melts of about 100 atoms (starting temperature 4100 to 4400 K) at 90 to 96 K/ps, with its pressure corrected to DFT's, to 45% of their starting temperature, and then to 300 K in a few ps. r²SCAN+rVV10 then relaxed each glass's atoms and volume at 0 K. Springs kept the hot anions from pairing. So fast a quench leaves more disorder than a real glass has, and the composition may really crystallise or unmix. VASP then calculated the cells in r²SCAN+rVV10 at one k-point, without spin. A cell counts as relaxed if no force is over 0.15 eV/Å. A learned potential proposes how the ions follow a strain or a field, and directions in which it slides are pinned. That can leave one cell's modulus a fifth too high. The moduli are Voigt's averages, an upper bound. Neighbours are counted within 1.32 times the cation's usual distance to its three nearest anions, and their means are over the cations. The mean bond length averages each kind of bond's median. The formation energy is from the elements' crystals and molecules, whose runs had their own cutoff and k-meshes, with no correction. The electrons' responses are plain r²SCAN's. The spectrum is of independent electrons on a finer mesh, with the empty bands raised by HSE06's shift. Tauc's line is fitted where α is 30,000 to 200,000 per cm, and no gap is given where it ends well below the cells' lowest transitions. The index is at 633 nm, from ε∞ in a finite field, with that spectrum's dispersion.", "check_against_measurements": {"summary": "Against measurements on dense films and bulk glasses of oxides and oxynitrides, this method's mean error, and its root-mean-square error in a change, were: density 1% low and 5% (45 cases); Young's modulus 18% low and 21% (29 cases); index 1% high and 3% (34 cases); dielectric constant κ 3% low and 37% (76 cases); Tauc gap 13% low and 23% (31 cases, and 1 with no value). Over amorphous materials of all sorts, they were 1% high and 2% for 50 bond lengths, and 1% high and 13% for 53 coordination numbers. No formation energy or thermal conductivity was compared.", "properties": {"density": {"bar": "met", "least_change_taken_as_resolved": "12%"}, "Young's modulus": {"bar": "missed, with an error in a change of 21% (23% among films), against a bar of 11% and 64% for predicting no change", "least_change_taken_as_resolved": "26%"}, "refractive index": {"bar": "missed, with an error in a change of 4.1% among films, against a bar of 3.5% and 19% for predicting no change", "least_change_taken_as_resolved": "7%"}, "dielectric constant κ": {"bar": "missed, with an error in a change of 37% (45% among films), against a bar of 15% and 90% for predicting no change", "least_change_taken_as_resolved": "57%"}, "Tauc gap": {"bar": "missed, with an error in a change of 23%, against a bar of 9% and 39% for predicting no change", "least_change_taken_as_resolved": "26%"}, "mean bond length": {"bar": "missed, with an error in a change of 2.7% among films, against a bar of 2% and 22% for predicting no change", "least_change_taken_as_resolved": "4%"}, "mean coordination number": {"bar": "missed, with an error in a change of 13% (15% among films), against a bar of 10% and 69% for predicting no change", "least_change_taken_as_resolved": "17%"}}}, "density_g_per_cm3": {"mean": 2.705, "standard_error": 0.024, "cells": 6}, "youngs_modulus_gpa": {"mean": 48.054, "standard_error": 2.746, "cells": 6}, "refractive_index": {"mean": 1.519, "standard_error": 0.008, "cells": 4}, "static_dielectric_constant": {"mean": 5.352, "standard_error": 0.11, "cells": 4}, "tauc_gap_ev": {"mean": 7.096, "standard_error": 0.083, "cells": 4}, "mean_coordination": {"mean": 4.468, "standard_error": 0.034, "cells": 6}, "mean_bond_length_angstrom": {"mean": 1.849, "standard_error": 0.009, "cells": 6}, "formation_energy_ev_per_atom": {"mean": -2.876, "standard_error": 0.006, "cells": 6}, "reuss_lower_bound_on_youngs_modulus_gpa": 36.863, "neighbours": {"O": {"P": {"number": 0.486, "median_distance_angstrom": 1.552}, "Si": {"number": 1.228, "median_distance_angstrom": 1.624}, "Sr": {"number": 0.582, "median_distance_angstrom": 2.571}}, "P": {"O": {"number": 4.0, "median_distance_angstrom": 1.552}}, "Si": {"O": {"number": 4.042, "median_distance_angstrom": 1.624}}, "Sr": {"O": {"number": 6.571, "median_distance_angstrom": 2.571}}}, "spectrum": {"note": "Near and below the gap it includes the defect states that so fast a quench leaves.", "photon_energy_ev": [6.1, 6.6, 7.1, 7.6, 8.1, 8.6, 9.1, 9.6, 10.1], "epsilon_2": [0.009, 0.027, 0.057, 0.099, 0.196, 0.38, 0.643, 1.014, 1.412]}, "notes_on_the_results": {"remarks": ["HSE06's highest filled and lowest empty levels at Γ, which may be a defect's, lie 5.69, 5.77, 5.76, 5.85 eV apart in the cells. It puts the six levels on each side of the gap 1.08 eV further apart, on average, than r²SCAN does.", "Tauc's line is fitted to the cells' mean r²SCAN spectrum of independent electrons, raised by that much, where α is 30,000 to 200,000 cm⁻¹. α first reaches 10,000 cm⁻¹ at 6.95 eV and 100,000 cm⁻¹ at 8.70 eV.", "The cells' own indices are 1.526, 1.515, 1.537, 1.497, and those cells' mean density is 2.692 g/cm³."]}, "run_times": ["melt and quench on the learned potential PET-MAD-S 1.6 (with VASP's single points, to correct its pressure), 6 runs (98 to 100 atoms): 4,084 to 10,795 s each on 4 vCPUs (AMD EPYC, Intel Xeon).", "r²SCAN+rVV10 relaxation in VASP, 6 runs (98 to 100 atoms): 419 to 1,974 s each on 16 vCPUs (AMD EPYC, Intel Xeon).", "r²SCAN response to a field in VASP, 4 runs (98 to 100 atoms): 1,493 to 2,722 s each on 16 vCPUs (AMD EPYC, Intel Xeon).", "r²SCAN response to a field in VASP (again, by damped steps, as the Born charges had missed their sum rule), 4 runs (98 to 100 atoms): 971 to 3,324 s each on 16 vCPUs (AMD EPYC, Intel Xeon).", "r²SCAN+rVV10 force constants in VASP, 4 runs (98 to 100 atoms): 445 to 731 s each on 16 vCPUs (AMD EPYC, Intel Xeon).", "r²SCAN+rVV10 elastic constants in VASP, 6 runs (98 to 100 atoms): 841 to 1,601 s each on 16 vCPUs (AMD EPYC, Intel Xeon).", "HSE06 levels in VASP, 4 runs (98 to 100 atoms): 143 to 231 s each on 16 vCPUs (AMD EPYC, Intel Xeon).", "r²SCAN optical spectrum in VASP, 4 runs (98 to 100 atoms): 611 to 841 s each on 16 vCPUs (AMD EPYC)."]}